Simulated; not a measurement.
{"formula": "Ca2MnSbO6", "space_group": "P-1", "property": "magnetic ordering temperature, exchange couplings and magnons", "method": {"name": "r²SCAN+U (U = 1.7 eV on Mn) fit to collinear orders' energies, with a classical Monte Carlo", "program": "The DFT code and UppASD 6.0.2", "known_error": "On oxides and fluorides with a U it was mostly too low, and came within a quarter of the measured ordering temperature for 7 of 9 in our first test but only 1 of 11 in a second, where it gave 0.1 to 2 times the measured one, and it was far too high for a ferromagnetic iodide."}, "notes": ["The couplings are from the energies of collinear orders, with the relaxed crystal held. 28 runs were made, in cells of up to 40 atoms. The k-meshes have 18 to 36 points.", "The magnons are from linear spin-wave theory without anisotropy.", "The Curie–Weiss temperature is much rougher than an ordering temperature, and can have the wrong sign where couplings compete.", "A coupling's neighbours are the number of such pairs that an atom of its first site has, on average.", "With the same couplings, quantum spins S would have mean-field and Curie–Weiss temperatures (S + 1)/S times as large as these classical ones.", "With a U the couplings and magnons may still be too strong. Classical spins order too low, which can hide that in the temperature.", "An element's sites are numbered as they come in the structure.", "The values leave out spin–orbit coupling.", "The remaining notes are on the crystal's structure and ground state.", "In our tests on oxides, the gap in r²SCAN with a U missed measured ones by 0.5 eV on average, and was about as often too wide as too narrow.", "r²SCAN+U can choose the wrong magnetic order, or give one to a crystal that really has none."], "structure": {"cell": {"a": 5.502, "b": 5.644, "c": 7.573, "alpha": 89.55, "beta": 89.63, "gamma": 85.88}, "sites": [["Ca", "2i", 0.0021, 0.5518, 0.2498], ["Ca", "2i", 0.4838, 0.0514, 0.249], ["Mn", "1a", 0, 0, 0], ["Mn", "1h", 0.5, 0.5, 0.5], ["Sb", "1b", 0, 0, 0.5], ["Sb", "1e", 0.5, 0.5, 0], ["O", "2i", 0.0935, 0.0288, 0.7537], ["O", "2i", 0.184, 0.2772, 0.4508], ["O", "2i", 0.219, 0.3143, 0.0438], ["O", "2i", 0.2961, 0.802, 0.0469], ["O", "2i", 0.3027, 0.7921, 0.4493], ["O", "2i", 0.4085, 0.5343, 0.7455]], "relaxed_in": "r²SCAN+U (U = 1.7 eV on Mn)", "starting_structure": "a calculated one from the Materials Project"}, "values": {"neel_temperature_K": 15, "mean_field_temperature_K": 22, "curie_weiss_temperature_K": 1.5, "model_keeps_the_order": true, "magnon_bandwidth_meV": 4.1, "fastest_magnon_speed_km_per_s": 1.2, "slowest_magnon_speed_km_per_s": 0.41, "mean_spins_with_what_they_induce_μB": {"Mn1": 4.0, "Mn2": 4.0}, "chief_couplings": [{"pair": "Mn1–Mn2", "distance_Å": 5.36, "neighbours": 2, "spins": "parallel", "J_meV": 0.72}, {"pair": "Mn1–Mn2", "distance_Å": 5.36, "neighbours": 2, "spins": "parallel", "J_meV": 0.66}, {"pair": "Mn1–Mn2", "distance_Å": 5.54, "neighbours": 2, "spins": "opposed", "J_meV": 0.2}, {"pair": "Mn1–Mn2", "distance_Å": 5.59, "neighbours": 2, "spins": "opposed", "J_meV": -1.1}, {"pair": "Mn1–Mn1", "distance_Å": 5.5, "neighbours": 2, "spins": "opposed", "J_meV": 0.18}, {"pair": "Mn1–Mn1", "distance_Å": 5.64, "neighbours": 2, "spins": "opposed", "J_meV": -0.97}, {"pair": "Mn1–Mn1", "distance_Å": 7.57, "neighbours": 2, "spins": "parallel", "J_meV": -0.05}, {"pair": "Mn1–Mn1", "distance_Å": 7.59, "neighbours": 2, "spins": "parallel", "J_meV": 0.2}, {"pair": "Mn2–Mn2", "distance_Å": 5.5, "neighbours": 2, "spins": "opposed", "J_meV": -0.99}, {"pair": "Mn2–Mn2", "distance_Å": 5.64, "neighbours": 2, "spins": "opposed", "J_meV": 0.9}, {"pair": "Mn2–Mn2", "distance_Å": 7.59, "neighbours": 2, "spins": "parallel", "J_meV": 0.16}]}, "ground_state": {"method": "r²SCAN+U", "program": "dft", "energy_above_hull_meV_per_atom": 0, "magnetic_order": "antiferromagnetic"}, "notes_on_the_results": {"notes": ["They are fitted to E = −Σ J e·e over pairs of unit vectors, so a positive J favours parallel spins. There are 16 couplings, out to 9.4 Å, which take in those of longer bonds. Of the couplings, 5 are too small to tell from none, and taken as none. The fit has no separate term for 6 bonds within that reach, the shortest at 8.16 Å, so their couplings are either missing or taken in by others. The fit misses the energies by 0.03 meV per spin, where those energies span 4.7 meV per spin.", "All of one atom's couplings add up to: Mn1 +6.44, Mn2 +5.06 meV. In such a sum each counts as positive where it favours this order. In the model, parallel spins lie 2.7 meV per spin above this order, with the structure held.", "In the model this order is stable against every small turn, so no spiral, canting or other order lies lower."]}, "run_times": {"this_property": ["r²SCAN+U single point, 28 runs (spin-polarised): from 9 s (20 atoms, 36 k-points) to 31 s (40 atoms, 3×3×3 k-mesh) on 16 vCPUs (AMD EPYC), summing to 8.9 min.", "UppASD, classical Heisenberg Monte Carlo temperature scan with the model's ground state and spin waves (4 spins and 30 couplings per cell, supercells of some thousands of spins): 28 s on 16 vCPUs (AMD EPYC).", "Together these used 2.5 vCPU-hours."]}}